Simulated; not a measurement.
{"formula": "Ca14Si19", "space_group": "R-3c", "property": "vacancy", "of": {"defect": "Si vacancy", "site": ["Si", "12c", 0, 0, 0.1528], "charge": 0}, "method": {"name": "r²SCAN supercell, relaxed in a fixed cell", "program": "dft", "known_error": "In 25 pure metals the vacancy's energy was 0.3 eV from the measured one on average and up to 1.1 eV off; no alloy or metallic compound was checked, and of magnetic compounds only two oxides, whose O vacancies were 0.3 and 0.9 eV too high."}, "notes": ["It is in a supercell of 66 atoms that repeats every 8.6 Å.", "Its cell was run without spin, so no moment was looked for.", "In the compound the chemical potential of Si is at most its element's, and wherever it is lower, the vacancy costs less by as much.", "An element's sites are numbered in the order in which the structure lists them."], "values": {"formation_energy_with_its_atom_put_in_its_element_eV": 0.96, "the_same_with_no_atom_moved_eV": 1.45, "element_as": "Si (space group Fd-3m)", "change_of_net_moment_muB": null}, "structure": {"cell": {"a": 8.647, "c": 68.459}, "sites": [["Ca", "6b", 0, 0, 0], ["Ca", "12c", 0, 0, 0.0548], ["Ca", "12c", 0, 0, 0.1099], ["Ca", "18e", 0.2498, 0, 0.25], ["Ca", "36f", 0.0044, 0.2445, 0.187], ["Si", "12c", 0, 0, 0.1528], ["Si", "12c", 0, 0, 0.219], ["Si", "18e", 0.5854, 0, 0.25], ["Si", "36f", 0.0104, 0.2801, 0.7199], ["Si", "36f", 0.0235, 0.4288, 0.809]], "relaxed_in": "r²SCAN", "starting_structure": "a calculated one from the Materials Project"}, "ground_state": {"method": "r²SCAN", "program": "dft", "energy_above_hull_meV_per_atom": 3, "magnetic_order": "none"}, "notes_on_the_results": {"notes": ["Of the sites that DFT relaxed, the cheapest is Si1.", "Relaxing moves the nearest atoms: 3 Si by 0.23 Å outwards; 1 Ca by 0.44 Å inwards.", "A learned potential (PET-OMat) gave DFT its first guesses, and found no other low minimum by pushing the atoms around this vacancy. From the undistorted crystal, DFT reached the same energy. Also relaxed: Si2, 0.12 eV higher (its largest move is Ca's 0.13 Å); Si3, 0.17 eV higher (its largest move is Ca's 0.17 Å); Si5, 0.31 eV higher (its largest move is Ca's 0.18 Å); Si4, 0.49 eV higher. Part of that comparison is only on the relaxation's coarser k-points."]}, "run_times": {"this_property": ["The learned potential PET-OMat, relaxations of a supercell with a vacancy (65 atoms, 5 defect positions): 37 s on 16 vCPUs (Intel Xeon).", "r²SCAN relaxation in a fixed cell, 7 runs (16 k-points): from 18 s (65 atoms, 6 steps) to 77 s (65 atoms, 5 steps) on 16 vCPUs, summing to 6.0 min.", "r²SCAN single point, 9 runs: from 9 s (66 atoms, 16 k-points) to 80 s (65 atoms, 98 k-points) on 16 vCPUs, summing to 5.7 min.", "Together these used 3.3 vCPU-hours.", "Its runs, timed or not, include those on the perfect crystal, but not any shared ones behind its element's energy."]}}